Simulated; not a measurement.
{"step": "C2H6* → C2H5* + H*", "face": "θ-CuAl₂(101)", "about": "Part of a network of reactions for the thermal atomic layer deposition of CuAl2 on itself. The slab was cut from the crystal at rev-vdW-DF2's lattice (a = 6.044, c = 4.870 Å), and is 6.3 Å thick, with its lowest 42% of atoms held and Al and Cu outermost. In rev-vdW-DF2 its surface energy is 20% above that of the lowest face that was tried, (001), at chemical potentials midway between those of the film's equilibria with its two neighbouring solids. In rev-vdW-DF2's tests of this slab with Cl, CO and an adatom, a finer k-mesh than the energies' moved an energy of adsorption by up to 0.03 eV (2.5%), a wider cell (where the site was the same) by 0.01 eV (1.1%), and more held layers by 0.11 eV (10.4%), where the percentages are of those energies' mean size. By rev-vdW-DF2's static energies this ending would take up more Al even at the film's Al-poor limit, so a lone fragment here binds to a face that would probably be partly covered. The film is taken to be this form of the crystal, though it may grow in another, or be amorphous.", "method": "Plane-wave PAW DFT in our DFT code. rev-vdW-DF2 made the structures and vibrations, from starts that learned potentials proposed, and r²SCAN+rVV10, optB88-vdW and RPBE are single points on those structures. optB88-vdW is close kin to rev-vdW-DF2, so their agreement shows little, and RPBE has no dispersion, so it binds large fragments too weakly. A star marks what is adsorbed. Each fragment is alone in its cell on a clean face, where a film that grows is crowded and rough. Energies are electronic, with no zero-point energy unless they say so. The slab is Al48Cu24, with its lowest 30 atoms held, in a cell of 1.41 nm² by 25 Å, with a dipole correction. Its k-mesh is 2×2 shifted for structures and 3×3 shifted for energies, which are extrapolated from a Gaussian smearing of 0.2 eV. Each energy had a search for lower electronic states. rev-vdW-DF2's also tested for a magnet, and the other methods have spin only where it found one. Wavenumbers are with the slab held still, so by the reduced mass the stretch of a bond to one of its atoms is too low, by up to about half where that atom is much the lighter. Reactants and products are each at their lowest found, and apart, from runs that aren't among those timed here. Free molecules and solids were relaxed in rev-vdW-DF2 too, in cells and meshes of their own, and each method has one cutoff for them and the slab. Atoms count as bonded within 1.22 times the sum of their covalent radii plus 0.1 Å, and hollows of different stacking aren't told apart.", "search": "The learned potential PET-MAD began 18 scans and 40 guesses with the bonds half made, and refined the lowest, which it also tried at 24 other places. Another learned potential climbed from 32 copies of the lowest tops. DFT tried 3 of the lowest paths, and a lower one may exist. Moves between sites and conformers are taken to be faster than the step. One calculator jumped between all these structures, which is the likely cause of any warning on its trajectory's energy.", "known_errors": ["Against 15 barriers of small molecules on Ru, Rh, Ir and NiAl, derived from measurements (three are those of functionals that match molecular beams, one of them RPBE), the mean absolute error was 0.41 eV (46% of the mean size) in rev-vdW-DF2, 0.50 (55%) in r²SCAN+rVV10, 0.35 (39%) in optB88-vdW and 0.16 (18%) in RPBE. On average rev-vdW-DF2 put the 7 from the gas 0.56 eV (77%) too low, the 5 splittings on the surface 0.29 eV (31%) too low and the 3 recombinations 0.28 eV (22%) too high. In rev-vdW-DF2, 29 differences between them of over 0.2 eV (0.87 on average) were 58% off, and 86% had the right sign. So rev-vdW-DF2 missed our pass mark (0.2 eV and 25%, with differences under 50% off and 85% right in sign). RPBE met it. Trends between faces are barely tested. No measured case had a halogen, a precursor or a large ligand, or was on Mo or a silicide.", "A random 162 steps were searched again on PET-MAD alone, about three times as hard and from another seed. In rev-vdW-DF2 its top was over 0.1 eV lower (about 14% of a typical barrier) in 24, and that much higher in 11. Only 10 of the lower ones were converged saddles that lead to the products, and those were at most 0.5 eV lower.", "As a test of the program alone, VASP made r²SCAN+rVV10 single points on the same structures for 1099 steps of smaller fragments without spin. Its barriers differed from our DFT code's by a mean 0.004 eV (0.6% of their mean size), and by at most 0.03."], "outcome": "The top is a saddle that was converged on DFT's forces, with a negative curvature along its mode. DFT relaxations from its two sides gave the structures before and after it. Those could stop at 0.05 eV/Å, so either may be a shelf and no true minimum.", "top_above_the_reactants_eV": {"rev-vdW-DF2": 1.56, "r²SCAN+rVV10": 1.46, "optB88-vdW": 1.63, "RPBE": 1.82, "range": "0.36 eV, 22% of their mean size (0.17 eV without RPBE)"}, "top_above_the_free_molecule_eV": {"rev-vdW-DF2": 1.36, "r²SCAN+rVV10": 1.26, "optB88-vdW": 1.38, "RPBE": 1.92, "range": "0.66 eV, 45% of their mean size (0.12 eV without RPBE)", "signs": "agree"}, "reaction_energy_eV": {"rev-vdW-DF2": 0.19, "r²SCAN+rVV10": -0.06, "optB88-vdW": 0.21, "RPBE": 0.4, "range": "0.46 eV, 214% of their mean size (0.27 eV without RPBE)", "signs": "differ"}, "rates": {"about": "By transition-state theory, at kT/h over the highest in free energy of the top and the two sides, with no tunnelling, diffusion or count of equivalent paths. Where two fragments meet, a constant is per site, and is to be multiplied by both coverages. The adsorbate's atoms vibrate harmonically on a rigid slab, with imaginary modes and those under 50 cm⁻¹ raised to that, which understates the entropy of what is loosely bound.", "°C": [200, 300, 400], "forward": {"rev-vdW-DF2_zero_point_change_to_the_top_eV": -0.18, "rev-vdW-DF2_prefactor_over_the_top_at_300_°C_per_s": "1.3e+11", "log10_rate_constant_per_s": {"rev-vdW-DF2": [-3.7, -1.1, 0.8], "r²SCAN+rVV10": [-2.6, -0.2, 1.5], "optB88-vdW": [-4.4, -1.7, 0.2], "RPBE": [-6.4, -3.3, -1.2], "range": [3.8, 3.1, 2.7], "range_without_RPBE": [1.8, 1.5, 1.3]}}, "backward": {"rev-vdW-DF2_zero_point_change_to_the_top_eV": -0.04, "rev-vdW-DF2_prefactor_over_the_top_at_300_°C_per_s": "7.2e+12", "log10_rate_constant_per_s": {"rev-vdW-DF2": [-1.3, 1.2, 3.0], "r²SCAN+rVV10": [-2.9, -0.1, 1.9], "optB88-vdW": [-1.9, 0.7, 2.6], "RPBE": [-1.8, 0.8, 2.6], "range": [1.6, 1.3, 1.1], "range_without_RPBE": [1.6, 1.3, 1.1]}}, "from_the_gas": {"about": "Of an ideal gas that is trapped at every collision, and then either leaves or takes this step, on 15 sites a nm².", "collisions_per_site_and_s_at_10_Pa": [15000.0, 13000.0, 12000.0], "log10_chance_per_collision": {"rev-vdW-DF2": [-15.6, -13.2, -11.5], "r²SCAN+rVV10": [-14.5, -12.3, -10.7], "optB88-vdW": [-15.8, -13.3, -11.6], "RPBE": [-21.6, -18.1, -15.7], "range": [7.1, 5.8, 5.0], "range_without_RPBE": [1.3, 1.0, 0.9]}}}, "in_rev-vdW-DF2": {"apart": {"C2H6*": "no bond to the slab", "C2H5*": "C to 1 Al", "H*": "H to 1 Al and 1 Cu"}, "along_the_path": {"before": {"eV_against_the_top_on_the_structures_mesh": -1.5, "parting_C1–H3_Å": 1.1, "bonded": "no bond to the slab"}, "top": {"eV_against_the_top_on_the_structures_mesh": 0.0, "parting_C1–H3_Å": 1.64, "bonded": "C to 1 Al; H to 1 Al and 1 Cu"}, "after": {"eV_against_the_top_on_the_structures_mesh": -1.08, "parting_C1–H3_Å": 2.85, "bonded": "C to 1 Al; H to 1 Al and 1 Cu"}}, "at_the_top": {"bonds_to_the_slab_Å": {"C1–Al(s)": [2.24], "H3–Cu(s)": [1.71], "H3–Al(s)": [1.78]}, "own_bonds_Å": {"C1–H2": 1.1, "C1–H4": 1.1, "C1–C5": 1.51, "C5–H6": 1.1, "C5–H7": 1.1, "C5–H8": 1.1}, "bader_charge_e": -0.54, "bader_charges_e": {"C1": -0.4, "H2": 0.03, "H3": -0.23, "H4": 0.03, "C5": 0.02, "H6": -0.01, "H7": -0.0, "H8": 0.01}, "work_function_eV": {"clean": 4.6, "with_it": 4.29}, "d_band_centre_of_the_bonded_atoms_when_clean_eV": -3.3, "largest_move_of_a_slab_atom_Å": 0.12, "wavenumbers_cm-1": "963i 55 64 138 165 261 303 575 698 875 940 997 1066 1173 1293 1359 1420 1427 1435 2912 2933 2970 2979 3002", "structure_Å": "C1 0.00 0.00 2.18; H2 -0.08 -0.97 2.69; H3 0.51 -0.97 0.96; H4 -0.95 0.54 2.34; C5 1.23 0.79 2.57; H6 1.25 1.79 2.11; H7 2.16 0.27 2.27; H8 1.28 0.93 3.66; Al(s) -0.33 0.26 -0.03; Cu(s) 1.18 -1.83 -0.36"}}, "notes": ["In RPBE the reactant lies above the free molecule at this structure, so that method's rates here mean little.", "No barrier was sought between the gas and its adsorbed state."], "run_times": ["a search for a fragment's poses with the learned potential PET-MAD (80 atoms): 179 s on 16 vCPUs (AMD EPYC).", "a search for a step's saddles with the learned potential PET-MAD (80 atoms): 1,259 s on 16 vCPUs (Intel Xeon).", "rev-vdW-DF2 search for a saddle and its ends in our DFT code, with the learned potential PET-MAD choosing the steps (80 atoms): 904 s on 16 vCPUs (AMD EPYC).", "rev-vdW-DF2 relaxation of a slab in our DFT code (72 atoms): 53 s on 16 vCPUs (Intel Xeon).", "rev-vdW-DF2 single point on a slab in our DFT code, with a search for lower electronic states, 3 runs (72 to 80 atoms): 18 to 688 s each on 16 vCPUs (AMD EPYC, Intel Xeon).", "r²SCAN+rVV10 single point on a slab in our DFT code, with a search for lower electronic states, 2 runs (72 to 80 atoms): 202 to 322 s each on 16 vCPUs (AMD EPYC, Intel Xeon).", "optB88-vdW single point on a slab in our DFT code, with a search for lower electronic states, 2 runs (72 to 80 atoms): 32 to 143 s each on 16 vCPUs (Intel Xeon).", "RPBE single point on a slab in our DFT code, with a search for lower electronic states, 2 runs (72 to 80 atoms): 27 to 273 s each on 16 vCPUs (AMD EPYC, Intel Xeon).", "searches for saddles and their ends with a learned potential, and not DFT (80 atoms): 7 s on one shared H100.", "rev-vdW-DF2 force constants of an adsorbate by finite differences in our DFT code, 2 runs (80 atoms): 349 to 520 s each on 16 vCPUs (AMD EPYC)."]}